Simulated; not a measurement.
{"formula": "ZnTe", "space_group": "F-43m", "property": "a first look at the mean thermal expansion and, from orthorhombic up, each axis's", "method": {"name": "quasi-harmonic phonons in a learned potential, starting from the crystal as relaxed in r²SCAN+rVV10", "program": "the learned potential PET-MAD", "settings": {"potential": "PET-MAD"}, "run_in": "PET-MAD", "by_quantity": ["bulk modulus: PET-MAD, Reuss's bound at 300 K, on a structure that the potential relaxed and DFT didn't", "Grüneisen parameter, linear thermal expansion: PET-MAD, quasi-harmonic to first order, on a structure that the potential relaxed and DFT didn't, at 300 K", "heat capacity: PET-MAD, quasi-harmonic to first order, at constant pressure, on a structure that the potential relaxed and DFT didn't, at 300 K", "mean linear thermal expansion: PET-MAD, quasi-harmonic to first order, on a structure that the potential relaxed and DFT didn't"], "in_general": "The potential, not DFT, relaxes the crystal, whose phonons are calculated with it pulled and pushed. Grüneisen's relation gives the expansion, at the volume of 0 K. A potential's phonons can change erratically with strain. Which axis expands most is often wrong. The potential gives the forces and stresses. Our own scripts relax the crystal and take its compliance and force constants by finite differences, phonopy interpolates those, and the scripts sum over the modes.", "caveats": ["This first-order formula was chosen here over the full quasi-harmonic one because it matched measured expansions better, and this crystal may have been among those compared."]}, "structure": {"cell": {"a": 6.082}, "sites": [["Zn", "4a", 0, 0, 0], ["Te", "4c", 0.25, 0.25, 0.25]], "relaxed_in": "r²SCAN+rVV10", "starting_structure": "a measured one from the Crystallography Open Database"}, "values": {"mean_linear_thermal_expansion_at_300_K_by_a_learned_potential_in_10⁻⁶/K": 8.6, "mean_linear_thermal_expansion_from_300_to_1000_K_by_a_learned_potential_in_10⁻⁶/K": 9.0, "mean_Grüneisen_parameter_at_300_K_by_a_learned_potential": 0.87, "thermal_pressure_coefficient_at_300_K_by_a_learned_potential_in_MPa/K": 1.21, "Reuss_bulk_modulus_at_300_K_by_a_learned_potential_in_GPa": "45.8 (and 47.5 at 0 K without vibrations)", "heat_capacity_at_constant_pressure_at_300_K_by_a_learned_potential_in_J/(K·mol_of_atoms)": 24.2, "thermal_expansion_along_a_at_300_K_by_a_learned_potential_in_10⁻⁶/K": 8.6, "thermal_expansion_along_b_at_300_K_by_a_learned_potential_in_10⁻⁶/K": 8.6, "thermal_expansion_along_c_at_300_K_by_a_learned_potential_in_10⁻⁶/K": 8.6}, "notes_on_the_results": {"notes": ["Thermal expansion, quasi-harmonic to first order, in the learned potential PET-MAD, which learned r²SCAN. The potential itself relaxed the crystal, to 28.52 Å³ per atom, and every value here is for that structure, which DFT didn't relax. The phonons are on a dense mesh, with the crystal pulled and pushed a little. It leaves out electrons, spins, defects, melting and other changes of phase, and any anharmonicity beyond the modes' shift with strain.", "At 300 K the mean linear coefficient is 8.6 × 10⁻⁶/K. The mean coefficient is 5.3 at 100 K, 8.0 at 200 K, 8.8 at 400 K, 8.9 at 500 K, 9.0 at 700 K, 9.1 at 1000 K and 9.1 at 1300 K, and averages 9.0 from 300 to 1000 K. The modes and the stiffness are kept as at 0 K, so a real crystal's coefficient usually rises further when hot.", "At 300 K the coefficient is the mean Grüneisen parameter, 0.87, times the heat capacity, 1.40 J/(K cm³), over three times the bulk modulus, 46.8 GPa by Reuss's bound, all at the volume that zero-point motion gives at 0 K. The first two multiply to the thermal pressure coefficient, by which the pressure rises at fixed volume: 1.21 MPa/K.", "The lowest third of the modes, at 58 cm⁻¹ on average and with 59% of their kinetic energy on Te, have a Grüneisen parameter of −0.39, and add −1.3 × 10⁻⁶/K to the mean coefficient. For the middle third (143 cm⁻¹, 53% on Te) those are 1.32 and 4.3, and for the highest (181 cm⁻¹, 62% on Zn) 1.73 and 5.6.", "Zero-point motion changes the static crystal's volume by +0.36%, and warming to 300 K by a further +0.51%. That takes the bulk modulus from the static crystal's 47.5 GPa to 45.8. The heat capacity at 300 K is 24.1 J/(K·mol of atoms) at constant volume, and 24.2 at constant pressure."]}, "run_times": {"this_calculation": ["The learned potential PET-MAD, relaxation (2 atoms): 8 s on 4 vCPUs (AMD EPYC).", "The learned potential PET-MAD, relaxation, and quasi-harmonic phonons in supercells (2-atom unit cell): 31 s on 4 vCPUs (AMD EPYC).", "Together these used 2.6 vCPU-minutes."]}}